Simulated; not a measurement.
{"formula": "C28H40N2", "space_group": "P-1", "property": "relaxed structure and formation energy", "method": {"name": "r²SCAN+rVV10", "program": "dft", "known_error": "On molecular and organic crystals with hydrogen in our tests, none with a Hubbard U, it put 14 formation energies 0.1 eV per atom below their measured enthalpies, and made volumes 5% too small, on average. Its competing phases and elements may have used any of our builds. Put on one zero, their energies agreed within 0.13 meV per atom in nine of ten, but about one magnetic run in fifty ended in another state."}, "notes": ["The hull is built from a list of measured and predicted phases of these elements, in the same method. Most of those were relaxed by a learned potential and then loosely by DFT, which in a few left the potential's cell as it was.", "The formation energy leaves out zero-point energy, which matters with so much hydrogen.", "The cohesive energy is relative to free atoms, and not to free molecules.", "An organic compound can lie far above the hull and still keep, since its bonds change only over high barriers.", "The groups are judged by their atoms' distances, and leave out bonds to metals.", "A label such as C1 counts that element's sites, in the structure's order.", "The formation energy is relative to graphite, H₂ molecules and N₂ molecules.", "Our list of phases has no other structure of this formula, so none was compared.", "In a crystal of molecules, the gap in r²SCAN+rVV10 was typically 35 to 45% narrower than by G₀W₀ in our tests."], "values": {"formation_energy_eV_per_atom": -0.099, "energy_above_hull_meV_per_atom": 99, "cohesive_energy_eV_per_atom": 4.65, "band_gap_eV": 2.53, "gap_is_direct": true, "least_direct_gap_eV": 2.53, "density_g_per_cm3": 1.14, "volume_Å3_per_atom": 8.41, "magnetic_order": "none", "covalent_groups_of_non_metals_per_formula_unit": {"C28H40N2": 1}, "dimensions_of_bonding": 0, "is_polar": false, "nearest_neighbours_Å": {"C–H": 1.08, "C–N": 1.28, "C–C": 1.39}, "neighbours": {"C1 and C5": "1 N at 1.28 to 1.41 Å and 2 C at 1.40 to 1.50 Å", "C2": "4 C (3 at 1.53 and 1 at 1.54 Å)", "C3, C6 and C11": "3 C at 1.39 to 1.53 Å", "C4, C8, C9, C12, C13 and C14": "3 H at 1.09 to 1.10 Å and 1 C at 1.50 to 1.54 Å", "C7 and C10": "1 H at 1.08 to 1.09 Å and 2 C at 1.39 to 1.40 Å (C–C–C 123°)", "H1, H2, H3, H4, H5, H6, H7, H8, H9, H10, H11, H12, H13, H14, H15, H16, H17, H18, H19 and H20": "1 C at 1.08 to 1.10 Å", "N": "2 C at 1.28 and 1.41 Å (121° apart)"}, "lowest_mixture_of_other_formulas": [{"formula": "CH4", "space_group": "I-43m", "share_of_atoms": 0.607, "formation_energy_eV_per_atom": -0.258, "structure_is_from": "the Materials Project"}, {"formula": "C", "share_of_atoms": 0.279}, {"formula": "NH3", "space_group": "P2_13", "share_of_atoms": 0.114, "formation_energy_eV_per_atom": -0.365, "structure_is_from": "the Materials Project"}], "energy_above_that_mixture_meV_per_atom": 99}, "structure": {"cell": {"a": 5.645, "b": 10.273, "c": 11.191, "alpha": 108.27, "beta": 98.99, "gamma": 100.95}, "sites": [["C", "2i", 0.0178, 0.4338, 0.4545], ["C", "2i", 0.0322, 0.2221, 0.8753], ["C", "2i", 0.0425, 0.08, 0.7812], ["C", "2i", 0.0501, 0.8007, 0.0067], ["C", "2i", 0.0576, 0.8131, 0.6145], ["C", "2i", 0.12, 0.1203, 0.4227], ["C", "2i", 0.1236, 0.9881, 0.3385], ["C", "2i", 0.1573, 0.4472, 0.3538], ["C", "2i", 0.1522, 0.7138, 0.1874], ["C", "2i", 0.2194, 0.0112, 0.8146], ["C", "2i", 0.2317, 0.8799, 0.7339], ["C", "2i", 0.2873, 0.3287, 0.9219], ["C", "2i", 0.3109, 0.1893, 0.5481], ["C", "2i", 0.425, 0.8097, 0.7728], ["H", "2i", 0.0619, 0.7002, 0.9388], ["H", "2i", 0.0791, 0.1571, 0.0445], ["H", "2i", 0.0668, 0.4977, 0.294], ["H", "2i", 0.1092, 0.7025, 0.2761], ["H", "2i", 0.1459, 0.609, 0.1203], ["H", "2i", 0.1695, 0.3439, 0.2932], ["H", "2i", 0.2324, 0.8754, 0.0359], ["H", "2i", 0.2539, 0.272, 0.6169], ["H", "2i", 0.263, 0.939, 0.3702], ["H", "2i", 0.2764, 0.4281, 0.9916], ["H", "2i", 0.3501, 0.3518, 0.8416], ["H", "2i", 0.3432, 0.517, 0.3995], ["H", "2i", 0.3419, 0.7788, 0.2115], ["H", "2i", 0.3526, 0.0604, 0.9072], ["H", "2i", 0.3407, 0.1107, 0.5918], ["H", "2i", 0.3439, 0.7122, 0.788], ["H", "2i", 0.4288, 0.2906, 0.9696], ["H", "2i", 0.4898, 0.2373, 0.5334], ["H", "2i", 0.4436, 0.1193, 0.1378], ["H", "2i", 0.4706, 0.2189, 0.3017], ["N", "2i", 0.0733, 0.6821, 0.5301]], "relaxed_in": "r²SCAN+rVV10", "before_relaxation": {"source": "a measured one from the Crystallography Open Database", "space_group": "P-1", "cell": {"a": 5.993, "b": 10.064, "c": 11.614, "alpha": 107.91, "beta": 100.48, "gamma": 99.26}, "sites": [["C", "2i", 0.0168, 0.433, 0.4552], ["C", "2i", 0.0254, 0.2271, 0.8737], ["C", "2i", 0.038, 0.082, 0.783], ["C", "2i", 0.0397, 0.7937, 0.0139], ["C", "2i", 0.0619, 0.8166, 0.623], ["C", "2i", 0.1132, 0.1185, 0.4121], ["C", "2i", 0.1199, 0.9869, 0.3302], ["C", "2i", 0.1647, 0.4478, 0.368], ["C", "2i", 0.1673, 0.7145, 0.1849], ["C", "2i", 0.2111, 0.0146, 0.8137], ["C", "2i", 0.227, 0.8834, 0.7362], ["C", "2i", 0.2472, 0.3321, 0.9061], ["C", "2i", 0.2936, 0.1874, 0.5336], ["C", "2i", 0.4188, 0.8143, 0.7745], ["H", "2i", 0.0464, 0.703, 0.9569], ["H", "2i", 0.075, 0.1678, 0.0264], ["H", "2i", 0.089, 0.486, 0.3095], ["H", "2i", 0.1383, 0.703, 0.2603], ["H", "2i", 0.1703, 0.6233, 0.1274], ["H", "2i", 0.1877, 0.3553, 0.3238], ["H", "2i", 0.1895, 0.8591, 0.0387], ["H", "2i", 0.2313, 0.2507, 0.593], ["H", "2i", 0.2373, 0.943, 0.3531], ["H", "2i", 0.2386, 0.4215, 0.9643], ["H", "2i", 0.2775, 0.3467, 0.832], ["H", "2i", 0.3131, 0.5115, 0.4145], ["H", "2i", 0.3149, 0.7805, 0.2039], ["H", "2i", 0.3214, 0.0593, 0.8896], ["H", "2i", 0.3363, 0.1146, 0.5645], ["H", "2i", 0.3525, 0.7275, 0.7862], ["H", "2i", 0.3708, 0.297, 0.9433], ["H", "2i", 0.4289, 0.2412, 0.5211], ["H", "2i", 0.4761, 0.1209, 0.1487], ["H", "2i", 0.4976, 0.2076, 0.2894], ["N", "2i", 0.0833, 0.6849, 0.5397]]}}, "measured": ["Measured at an unlisted temperature: a = 5.993 Å, b = 10.064 Å, c = 11.614 Å, α = 107.91°, β = 100.48° and γ = 99.26° (Zhao et al., Acta Crystallographica E, 2015; COD 2240525). The relaxed volume is 7.7% smaller. In the measured cell, the relaxed fractional coordinates put every atom but H within 0.29 Å of its measured place, and every H within 0.45 Å. A measured place of H is often rough, above all where it was found with X-rays, which hardly see H and put it too near the atom that it is bonded to."], "notes_on_the_results": {"notes": ["DFT reaches this structure both by itself and after a learned potential has taken the relaxation's first steps. No distortion of lower symmetry was looked for, except any that an order of spins or orbitals brings, so the crystal may be unstable against one.", "Its volume ends 8% smaller than in the measured structure from which it began. The calculation leaves out thermal and zero-point expansion.", "The strongest bonds, judged by their lengths, form separate C₂₈H₄₀N₂ groups, and the shortest contact between those is H–H at 2.15 Å. Between atoms other than H it is C–C at 3.42 Å.", "No moments survive from a start with parallel spins.", "The band gap is direct, at Γ."]}, "run_times": {"relaxation_and_ground_state": ["The learned potential PET-MAD, first guess at the structure, which DFT may not use (70 atoms): 45 s on 4 vCPUs (Intel Xeon).", "r²SCAN+rVV10 single point, 2 runs (70 atoms, 16 k-points, spin-polarised): 18 to 22 s each on 16 vCPUs (Intel Xeon).", "r²SCAN+rVV10 relaxation, 4 runs (70 atoms): from 19 s (12 k-points, 5 steps) to 39 s (16 k-points, 13 steps) on 16 vCPUs (Intel Xeon), summing to 2.0 min.", "r²SCAN+rVV10 single point with band energies, 2 runs (70 atoms, 16 k-points): 6 s (bands at 15 k-points) and 34 s (bands at 80 k-points) on 16 vCPUs.", "Together these used 56 vCPU-minutes."]}}